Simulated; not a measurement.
{"what": "The least recoil energy that knocks H off a surface, as in sputtering and in the ion step of plasma atomic layer etching", "surface": "Si₀.₅Ge₀.₅(100)-(2×1), with one H on each dimer atom", "kick": "It's given to the H atom, along the outward normal.", "series": "Other records change the material, its ending, the modifier, its coverage, the kicked atoms or the angle.", "method": "Born–Oppenheimer molecular dynamics in plane-wave PAW DFT, with r²SCAN in VASP, a cutoff of 400 eV and no dipole correction. It has a shifted 2×2 mesh, Gaussian smearing of 0.08 eV, whose free energy it follows, and the PAW files Ge, H and Si.", "search": "The kicked atoms are given one common velocity, and the rest start still, at 0 K. Velocity Verlet moves them on VASP's forces, with no thermostat and a time step that keeps each move under about 0.1 Å. As bonds stretch, the electrons are solved again from spin-polarised starts, and a lower state is taken. A trial near the threshold then goes back to about where that state became the lower. The energy that it still gains is added to the outward motion of the kicked atoms and their ligands. A trial ends once the leading atom has turned back, or has come clear, with whatever it carries, by 2.5 Å more than the covalent radii's sum and at least 4 Å, or by 0.8 Å less once it's over the whole slab and pulled by under 0.2 eV/Å. One that does neither in 1.6 ps or 700 steps, or that nears the slab's next image, counts as not leaving. One that is clear counts as leaving if it has energy to spare. That is its kinetic energy along the normal, less the binding that remains and the numerical drift of the total energy, of which a hot molecule, or one with atoms that weren't kicked, is charged only its rise's share. The binding comes from the slab and the fragment calculated apart, each neutral and as it stands. Kicks are tried until one that takes it off and one that doesn't lie within 6%. That assumes that a stronger kick never does less, which can fail where the atom runs into others or can take them with it. Where that seemed likely, a weaker kick was tried too.", "limits": "This is one site and one direction, and counts only the first flight. What leaves is taken to be neutral, and the electrons stay in their lowest state that was found. Their total spin is free to change, which a real flight may be too quick for, and would then cost more. There are no vibrations, which would spread the threshold, and no spin–orbit coupling, which would lower it for a heavy open-shell atom. It isn't the ion energy at which sputtering begins, since an ion passes on only part of its energy, and that has to be turned outwards.", "check_against_measurements": "Three thresholds in r²SCAN were checked against electron-beam damage. A threshold's largest part is the energy to free an atom, which was checked by 24 elements' cohesive energies, without zero-point or spin–orbit terms. In r²SCAN those are a mean of 0.36 eV (6%) off, and the differences between elements 0.51 eV (25%), of which 94% have the right sign. The three thresholds meet the marks that were set beforehand, and those differences miss theirs, of 20%. Neither check has a surface of this sort, so it's unchecked.", "slab": "Ge₂₈H₂₄Si₂₈, over 122 Å². The slab was cut from the bulk crystal, with 7 atomic layers and an H-capped back. The lowest 2 layers and their H are held. The alloy is one random arrangement, with each layer half Ge and every dimer Si–Ge, whereas Ge gathers at a real face. Its lattice is r²SCAN+rVV10's, from our DFT code. Its free atoms were relaxed in r²SCAN in VASP, to a largest force of 0.03 eV/Å.", "threshold_in_r²SCAN": {"eV": 3.24, "between_eV": [3.151, 3.324], "found": "where the spare energy vanishes, by interpolation", "the_H_leaves_just_above_it_as": "H", "ratio_to_the_frozen_removal_energy": 1.02}, "the_kicked_atoms": {"about": "In r²SCAN, before the kick. Bonds are judged by distance, up to 1.25 times the covalent radii's sum, but none is counted between a compound's cations, and only one for an H on a non-metal. Bader's charges scatter by about 0.1 e between like atoms, and divide a bond between the host's own atoms unreliably.", "kicked_mass_Da": 1.0, "depth_of_the_H_under_the_highest_atom_Å": 0.0, "bonds_to_the_rest_Å": {"H–Ge": [1.54]}, "Bader_charges_e": {"the_kicked_H": -0.28, "mean_of_the_atoms_that_hold_it": {"Ge": 0.2}}, "the_slab's_gap_on_these_k_points_eV": 1.71}, "frozen_removal_energy": {"about": "The energy to take the kicked atoms far away with every atom frozen, theirs and the slab's, as single points on the r²SCAN structure. The slab and the free atoms are each neutral, and each the lowest that a few starting spins led to. The other methods start from r²SCAN's electronic states, and only rVV10 has long-range dispersion. Nothing relaxes, so it's more than a desorption energy.", "eV": {"r²SCAN": 3.17, "r²SCAN+rVV10": 3.18, "PBEsol": 3.16, "RPBE": 2.96, "HSE06": 3.15}, "the_methods": "agree that it costs energy", "spread_eV": 0.22, "spread_%_of_r²SCAN's": 7.0, "moments_in_r²SCAN_μB": {"free H": 1, "the slab that is left": 1.0}}, "trials_in_r²SCAN": [{"kick_eV": 3.151, "outcome": "H comes clear, but would fall back", "after_fs": 31, "steps_calculated": 30, "highest_rise_Å": 2.27, "kinetic_energy_along_the_normal_eV": 0.0, "binding_that_remains_eV": 0.09, "spare_eV": -0.09, "gained_by_changes_of_spin_state_eV": 0.01, "drift_of_the_total_energy_%_of_the_kick": 0.0}, {"kick_eV": 3.324, "outcome": "H leaves", "after_fs": 20, "steps_calculated": 27, "highest_rise_Å": 2.29, "kinetic_energy_along_the_normal_eV": 0.18, "binding_that_remains_eV": 0.09, "spare_eV": 0.09, "gained_by_changes_of_spin_state_eV": 0.01, "drift_of_the_total_energy_%_of_the_kick": 0.0}, {"kick_eV": 4.738, "outcome": "H leaves", "after_fs": 11, "steps_calculated": 26, "highest_rise_Å": 2.31, "kinetic_energy_along_the_normal_eV": 1.62, "binding_that_remains_eV": 0.08, "spare_eV": 1.53, "gained_by_changes_of_spin_state_eV": 0.02, "drift_of_the_total_energy_%_of_the_kick": 0.1}], "the_slowest_flight_that_left": {"about": "In r²SCAN, after the kick of 3.324 eV. The rise, the kinetic energy and the pull are along the normal, for the centre of mass of the kicked atoms with any ligands that hung on them, less any that have broken away. Their moment is that within the PAW spheres, which hold only part of it.", "columns": ["fs", "rise_Å", "kinetic_energy_eV", "the_cell's_potential_energy_eV", "pull_back_eV_per_Å", "moment_μB"], "rows": [[2.26, 0.53, 2.32, 1.0, 2.62, 0.0], [5.23, 1.05, 1.05, 2.24, 2.15, 0.0], [9.63, 1.56, 0.48, 2.79, 0.71, 0.32], [15.85, 2.05, 0.24, 3.02, 0.3, 0.36]], "hardest_pull_eV_per_Å": 2.62, "at_a_rise_of_Å": 0.53, "as_H_comes_clear": {"angle_from_the_normal_deg": 26, "kinetic_energy_of_its_sideways_motion_eV": 0.04, "kinetic_energy_of_the_slab_eV": 0.02, "largest_move_of_an_atom_of_the_slab_Å": 0.03}}, "least_energy_of_a_particle_that_could_give_the_kick": {"about": "By the kinematics of one elastic head-on collision, from the r²SCAN threshold. They hold only for one direct hit from behind the atom, as by an electron that has crossed a thin foil, and aren't thresholds for a plasma's ions.", "an_ion_eV": {"He": 5.03, "Ne": 17.9, "Ar": 33.7, "Kr": 68.9, "Xe": 107.0}, "an_electron_keV": 1.49}, "tests_of_the_method": {"The frozen removal energy in r²SCAN on a Γ-centred 3×3 mesh": {"eV": 3.17, "difference_eV": 0.0, "difference_%": 0.0}, "The frozen removal energy in r²SCAN with harder or semicore PAW files at 600 eV": {"eV": 3.17, "difference_eV": 0.0, "difference_%": 0.2}}, "structure": {"about": "In Å, with atoms counted from 0.", "cell": [[11.067, 0.0, 0.0], [0.0, 11.067, 0.0], [0.0, 0.0, 24.6]], "symbols": ["Si", "Si", "Ge", "Si", "Ge", "Si", "Ge", "Ge", "Ge", "Si", "Ge", "Si", "Si", "Si", "Ge", "Ge", "Si", "Ge", "Ge", "Si", "Ge", "Si", "Si", "Ge", "Si", "Ge", "Si", "Ge", "Si", "Ge", "Ge", "Si", "Ge", "Si", "Si", "Ge", "Si", "Ge", "Ge", "Si", "Ge", "Si", "Si", "Ge", "Ge", "Ge", "Si", "Si", "Si", "Ge", "Si", "Ge", "Si", "Ge", "Si", "Ge", "H", "H", "H", "H", "H", "H", "H", "H", "H", "H", "H", "H", "H", "H", "H", "H", "H", "H", "H", "H", "H", "H", "H", "H"], "positions": [[8.3, 5.533, 2.959], [0.0, 8.3, 2.959], [8.3, 0.0, 2.959], [0.0, 2.767, 2.959], [2.767, 5.533, 2.959], [5.533, 8.3, 2.959], [2.767, 0.0, 2.959], [5.533, 2.767, 2.959], [9.683, 4.15, 4.343], [1.383, 6.917, 4.343], [9.683, 9.683, 4.343], [1.383, 1.383, 4.343], [4.15, 4.15, 4.343], [6.917, 6.917, 4.343], [4.15, 9.683, 4.343], [6.917, 1.383, 4.343], [0.055, 5.512, 5.702], [2.754, 8.278, 5.742], [11.064, 0.047, 5.761], [2.722, 2.809, 5.672], [5.534, 5.534, 5.721], [8.256, 8.3, 5.685], [5.55, 11.046, 5.715], [8.334, 2.74, 5.787], [1.366, 4.125, 7.134], [4.163, 6.92, 7.224], [1.399, 9.705, 7.058], [4.115, 1.384, 6.985], [6.936, 4.166, 7.061], [9.664, 6.899, 6.986], [6.907, 9.665, 7.171], [9.717, 1.401, 7.233], [2.729, 5.491, 8.616], [5.537, 8.306, 8.647], [2.767, 11.056, 8.361], [5.536, 2.775, 8.365], [8.276, 5.544, 8.36], [11.053, 8.326, 8.363], [8.342, 11.059, 8.639], [0.038, 2.762, 8.582], [4.227, 4.078, 9.95], [6.988, 6.837, 9.846], [4.083, 9.777, 9.839], [6.827, 1.436, 9.937], [9.633, 4.238, 9.854], [1.286, 6.985, 9.929], [9.784, 9.611, 9.916], [1.457, 1.285, 9.824], [6.066, 5.081, 11.116], [8.8, 7.782, 11.122], [4.993, 0.453, 11.114], [7.776, 3.325, 11.162], [10.526, 6.05, 11.139], [2.265, 8.878, 11.125], [0.508, 10.594, 11.073], [3.258, 2.177, 11.147], [7.483, 4.721, 2.046], [9.133, 6.326, 2.044], [0.831, 9.102, 2.049], [10.237, 7.505, 2.044], [7.467, 10.225, 2.018], [9.121, 0.841, 2.006], [10.257, 1.954, 2.036], [0.807, 3.582, 2.037], [3.584, 6.371, 2.0], [1.93, 4.685, 2.029], [6.342, 9.119, 2.042], [4.724, 7.488, 2.036], [1.928, 10.234, 2.017], [3.598, 0.842, 2.015], [6.372, 3.599, 2.017], [4.704, 1.916, 2.021], [5.721, 5.489, 12.507], [8.372, 8.155, 12.558], [5.344, 0.043, 12.503], [8.187, 2.981, 12.611], [10.865, 5.653, 12.534], [2.665, 8.533, 12.577], [0.165, 11.002, 12.465], [2.829, 2.523, 12.589]], "held_atoms": [0, 1, 2, 3, 4, 5, 6, 7, 8, 9, 10, 11, 12, 13, 14, 15, 56, 57, 58, 59, 60, 61, 62, 63, 64, 65, 66, 67, 68, 69, 70, 71], "kicked_atoms": [75], "direction_of_the_kick": [0, 0, 1], "moves_of_over_0.2_Å_by_the_end_of_the_trial_at_3.324_eV": {"H 75": [-0.36, 0.31, 2.29]}}, "run_times": ["r²SCAN relaxation in VASP (80 atoms): 371 s on 32 vCPUs (AMD EPYC).", "single point in VASP (r²SCAN), 9 runs (79 to 80 atoms): 66 to 584 s each on 32 vCPUs (AMD EPYC, Intel Xeon).", "single points of a free atom or molecule in VASP, in several spin states (r²SCAN), 2 runs (1 atoms): 19 to 30 s each on 16 vCPUs (AMD EPYC, Intel Xeon).", "a leg of a r²SCAN trajectory in VASP, 3 runs (80 atoms): 1,606 to 2,220 s each on 32 vCPUs (AMD EPYC, Intel Xeon).", "single points in VASP (r²SCAN, r²SCAN+rVV10, PBEsol, RPBE), 2 runs (79 to 80 atoms): 171 to 216 s each on 32 vCPUs (AMD EPYC).", "single points of a free atom or molecule in VASP, in several spin states (r²SCAN, r²SCAN+rVV10, PBEsol, RPBE) (1 atoms): 44 s on 16 vCPUs (Intel Xeon).", "r²SCAN single point in VASP, with Bader's charges by critic2 (80 atoms): 160 s on 32 vCPUs (AMD EPYC).", "single points in VASP (r²SCAN, HSE06), 2 runs (79 to 80 atoms): 586 to 1,536 s each on 32 vCPUs (AMD EPYC, Intel Xeon).", "single points of a free atom or molecule in VASP, in several spin states (r²SCAN, HSE06) (1 atoms): 64 s on 16 vCPUs (AMD EPYC)."]}